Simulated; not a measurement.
{"formula": "Mg2AuAlSe4", "space_group": "I-42m", "property": "surface energy and band edges", "of": {"face": "(0 0 1)", "termination": "half a plane of Mg, with 2 Se at 1.46 Å beneath it as cut"}, "method": {"name": "r²SCAN+rVV10 on a slab, with HSE06 for the band edges that are marked so", "program": "dft", "known_error": "In our tests on ten faces, ionisation energies were on average 0.4 eV off in HSE06 and 0.8 in r²SCAN, and up to 1.1 and 1.7 too low (MgO), and seven faces' affinities 0.3 and 0.4 eV off on average, and up to 0.9 and 1.2; the surface energy is untested."}, "notes": ["The band edges are the crystal's own, and leave out the face's states in the gap.", "The cut leaves half of one plane on each side, and a face that ends in a whole plane can have very different values.", "The cut breaks 11.4 Mg–Se (2.56 Å) bonds per nm², for the two new faces together.", "The slab is bare and stoichiometric. A learned potential (PET-OMat) chose its cut and starting positions, from which r²SCAN+rVV10 relaxed it, with its middle held. A reconstruction may have been missed.", "The values leave out spin–orbit coupling.", "The remaining notes are on the crystal's structure and ground state.", "The gap in r²SCAN+rVV10 is typically 20 to 30% too narrow, by our tests."], "caution": "Some of these results are doubtful; see the notes after them.", "structure": {"cell": {"a": 5.92, "c": 11.374}, "sites": [["Mg", "4d", 0, 0.5, 0.25], ["Au", "2a", 0, 0, 0], ["Al", "2b", 0, 0, 0.5], ["Se", "8i", 0.2324, 0.2324, 0.3783]], "relaxed_in": "r²SCAN+rVV10", "starting_structure": "a calculated one from the Alexandria database", "slab": {"atoms": 32, "thickness_A": 22.7, "surface_cell": {"a": 5.92, "b": 5.92, "gamma": 90.0}}}, "values": {"surface_energy_J_per_m2": 0.61, "ionisation_energy_eV": 6.64, "electron_affinity_eV": 4.96, "ionisation_energy_hse06_eV": 7.05, "electron_affinity_hse06_eV": 4.8, "gap_at_face_eV": 1.48, "filled_surface_states_above_valence_top_eV": 0.2, "tensile_surface_stress_averaged_over_directions_N_per_m": 0.0, "outer_atoms_move_out_from_slab_middle_A": {"Mg": -2.2}}, "ground_state": {"method": "r²SCAN+rVV10", "program": "dft", "energy_above_hull_meV_per_atom": 74, "magnetic_order": "none"}, "notes_on_the_results": {"notes": ["Relaxing moves Mg atoms by up to 2.2 Å, so the values are of a face that has rearranged, and may no longer end as it was cut."]}, "run_times": {"this_property": ["The learned potential PET-OMat, first guess at the structure, which DFT may not use (8 atoms): 9 s on 4 vCPUs (AMD EPYC).", "The learned potential PET-OMat, screening and relaxations of candidate slabs, 3 runs (at most 128 atoms): from 43 s (1 face) to 7.6 min (13 faces) on 16 vCPUs, summing to 9.5 min.", "r²SCAN+rVV10 single point, 8 runs (cell with vacuum): from 19 s (40 atoms, 9 k-points) to 59 s (48 atoms, 8 k-points) on 16 vCPUs, summing to 4.5 min.", "r²SCAN+rVV10 single point, 7 runs: from 12 s (8 atoms, 54 k-points) to 54 s (24 atoms, 16 k-points, cell with vacuum) on 4 vCPUs (Intel Xeon), summing to 3.8 min.", "r²SCAN+rVV10 relaxation in a fixed cell, 8 runs (cell with vacuum): from 15 s (32 atoms, 9 k-points, 5 steps) to 93 s (64 atoms, 6 k-points, 9 steps) on 16 vCPUs, summing to 6.5 min.", "r²SCAN+rVV10 single point with band energies, 4 runs (cell with vacuum): from 64 s (40 atoms, 9 k-points, bands at 13 k-points) to 1.7 min (64 atoms, 8 k-points, bands at 18 k-points) on 16 vCPUs, summing to 5.6 min.", "r²SCAN+rVV10 single point with band energies, 2 runs (8 atoms, bands at 1 k-point): 10 s (32 k-points) and 11 s (75 k-points) on 4 vCPUs (Intel Xeon).", "HSE06 single point with band energies (8 atoms, 75 k-points, bands at 1 k-point): 17 s on 16 vCPUs (Intel Xeon).", "HSE06 single point (24 atoms, 9 k-points, cell with vacuum): 74 s on 16 vCPUs (Intel Xeon).", "Together these used 7.7 vCPU-hours.", "These runs were for 4 cuts of its faces together."]}}